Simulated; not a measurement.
{"formula": "Na3Mn3CrS8", "space_group": "R-3m", "property": "plasma frequency and Fermi velocity", "method": {"name": "r²SCAN", "program": "The DFT code and BoltzTraP2 26.3.1", "known_error": "In our tests on 28 metals, its plasma frequencies missed the measured ones by 13% in the median and were mostly too high, most of all in the magnets Fe and FeSn, at 1.7 and 2.6 times the measured."}, "notes": ["BoltzTraP2 interpolated the bands from 231 irreducible k-points. The sums over the Fermi surface are at 300 K, without spin–orbit coupling. The plasma frequency is Drude's, unscreened. All electrons are taken to have one mean free path λ, which isn't calculated. Correlations that make electrons heavier are left out.", "These are the figures of the magnetic order that is given, and can change much with that order.", "The remaining notes are on the crystal's structure and ground state.", "Without a U, r²SCAN can turn an insulating sulfide or selenide with moments into a metal, as r²SCAN did GaV₄S₈ in our tests, though most such metals had no gap in HSE06 either.", "r²SCAN can give a metal moments that are too large, or that the real one lacks, and can choose the wrong order."], "structure": {"cell": {"a": 7.051, "c": 19.925}, "sites": [["Na", "9d", 0.5, 0, 0.5], ["Mn", "9e", 0.5, 0, 0], ["Cr", "3a", 0, 0, 0], ["S", "6c", 0, 0, 0.2637], ["S", "18h", 0.1671, 0.8329, 0.0652]], "relaxed_in": "r²SCAN", "starting_structure": "a calculated one from the Alexandria database"}, "values": {"plasma_frequency_eV": 1.9, "rms_fermi_velocity_1e5_m_per_s": 3.07, "resistivity_times_mean_free_path_1e-16_ohm_m2": 45.1, "lowest_plasma_frequency_eV": 0.95, "highest_plasma_frequency_eV": 2.23, "resistivity_times_mean_free_path_along_best_axis_1e-16_ohm_m2": 33.6, "resistivity_times_mean_free_path_along_worst_axis_1e-16_ohm_m2": 145, "spin_polarisation_of_current_percent": 100}, "ground_state": {"method": "r²SCAN", "program": "dft", "energy_above_hull_meV_per_atom": 26, "magnetic_order": "ferromagnetic"}, "notes_on_the_results": {"notes": ["The plasma frequency is 2.23 eV in the ab plane and 0.95 along c, with a root mean square of 1.90.", "The resistivity times λ is 33.6 × 10⁻¹⁶ Ω m² in the ab plane and 145 along c, with a harmonic mean of 45.1.", "The mean plasma frequency is 1.90 eV for the majority spin and 0.00 eV for the minority spin, which add in squares. In these sums the two spins have 0.28 and 0.00 states per eV and atom. With one relaxation time, the current's spin polarisation is 100%, in favour of the majority spin."]}, "run_times": {"this_property": ["r²SCAN single point with band energies, 5 runs (15 atoms, 400 k-points, spin-polarised): from 24 s (bands at 40 k-points) to 92 s (bands at 320 k-points) on 16 vCPUs, summing to 4.0 min.", "BoltzTraP2, band interpolation and Boltzmann transport, 3 runs (15 atoms, 6 bands): from 2 s (40 irreducible k-points) to 4 s (231 irreducible k-points) on 4 vCPUs (AMD EPYC), summing to 9 s.", "Together these used 64 vCPU-minutes."]}}